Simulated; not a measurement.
{"formula": "Co5B2P", "space_group": "I4/mcm", "property": "magnetic moments under pressure", "method": {"name": "r²SCAN, from cells of slightly less and more volume with the shape and atoms relaxed, at 0 K", "program": "dft", "known_error": "In our tests of r²SCAN on three strongly magnetic metals, the net moment's fall with pressure was within 12% of the measured one in two of them, but three times too small in YFe₂, and in 29 crystals whose d ln m/d ln V was 1 or more, another meta-GGA found no magnetic order in half, and typically differed by a factor of two in the rest."}, "notes": ["The remaining notes are on the crystal's structure and ground state.", "r²SCAN puts the magnetic metals Cr, Fe and Co too low in energy beside many of their compounds, so one that has been made can seem unstable, most of all where that element is among its competing phases.", "r²SCAN can give a metal moments that are too large, or that the real one lacks, and can choose the wrong order."], "values": {"log_moment_slope_with_log_volume": 2.23, "hydrostatic_bulk_modulus_GPa": 211}, "structure": {"cell": {"a": 5.439, "c": 9.88}, "sites": [["Co", "4c", 0, 0, 0], ["Co", "16l", 0.1649, 0.6649, 0.1396], ["B", "8h", 0.3776, 0.8776, 0], ["P", "4a", 0, 0, 0.25]], "relaxed_in": "r²SCAN", "starting_structure": "a calculated one from the Materials Project"}, "ground_state": {"method": "r²SCAN", "program": "dft", "energy_above_hull_meV_per_atom": 62, "magnetic_order": "ferromagnetic"}, "notes_on_the_results": {"notes": ["With 2% less and more volume (steps of 0.02 in ln V), and the shape and atoms relaxed, in the same magnetic order, the pressure changes by +4.16 and −4.27 GPa, which is a bulk modulus of 211 GPa. Each 1% of volume changes a by 0.40% and c by 0.21%.", "The integral of the spin density's size, which is 0.79 μB per atom, changes by −5.27% when squeezed and by +3.63% when stretched, so d ln m/d ln V is 2.23. The net moment changes by −0.313 and +0.203 μB per formula unit."]}, "run_times": {"this_property": ["r²SCAN relaxation in a fixed cell, 7 runs (16 atoms, 600 k-points, spin-polarised): from 23 s (3 steps) to 47 s (4 steps) on 16 vCPUs (AMD EPYC), summing to 3.8 min."]}}